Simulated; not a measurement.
{"formula": "Sr2HfCl8", "space_group": "C2/m", "property": "relaxed structure and formation energy", "method": {"name": "r²SCAN+rVV10", "program": "dft"}, "notes": ["A learned potential took the relaxation's first steps, and DFT finished it. No distortion of lower symmetry was looked for, except any that an order of spins or orbitals brings, so the crystal may be unstable against one.", "The values with spin–orbit coupling rest on a further run, with no atom moved. All the others leave it out.", "The hull is built from a list of measured and predicted phases of these elements, in the same method. Most of those were relaxed by a learned potential and then loosely by DFT, which in a few left the potential's cell as it was.", "In our tests the cohesive energies of 22 transition metals missed by 0.4 eV per atom on average, and a compound carries its elements' errors in proportion.", "A label such as Cl1 counts that element's sites, in the structure's order.", "The formation energy is relative to fcc Sr (ferromagnetic in r²SCAN+rVV10, unlike the real metal; the moments lower that metal by about 8 meV per Sr atom), hcp Hf and Cl₂ molecules.", "Our list of phases has no other structure of this formula, so none was compared.", "The gap of a halide in r²SCAN+rVV10 is typically 25 to 35% too narrow, by our tests."], "structure": {"cell": {"a": 11.873, "b": 9.244, "c": 5.817, "beta": 101.15}, "sites": [["Sr", "4i", 0.3477, 0, 0.1678], ["Hf", "2a", 0, 0, 0], ["Cl", "4i", 0.1369, 0, 0.3648], ["Cl", "4i", 0.4059, 0, 0.7025], ["Cl", "8j", 0.1206, 0.1824, 0.8564]], "relaxed_in": "r²SCAN+rVV10", "before_relaxation": {"source": "a calculated one from the Alexandria database", "space_group": "C2/m", "cell": {"a": 12.06, "b": 9.43, "c": 5.935, "beta": 100.62}, "sites": [["Sr", "4i", 0.3523, 0, 0.1711], ["Hf", "2a", 0, 0, 0], ["Cl", "4i", 0.1376, 0, 0.3549], ["Cl", "4i", 0.4064, 0, 0.706], ["Cl", "8j", 0.118, 0.181, 0.8561]]}}, "values": {"formation_energy_eV_per_atom": -2.545, "energy_above_hull_meV_per_atom": 41, "cohesive_energy_eV_per_atom": 4.46, "band_gap_eV": 4.18, "gap_is_direct": false, "least_direct_gap_eV": 4.22, "density_g_per_cm3": 3.38, "volume_Å3_per_atom": 28.48, "magnetic_order": "none", "formation_energy_with_spin_orbit_eV_per_atom": -2.544, "band_gap_with_spin_orbit_eV": 4.15, "least_direct_gap_with_spin_orbit_eV": 4.18, "dimensions_of_bonding": 3, "is_polar": false, "nearest_neighbours_Å": {"Hf–Cl": 2.41, "Sr–Cl": 2.88}, "neighbours": {"Sr": "8 Cl at 2.88 to 3.39 Å", "Hf": "6 Cl (2 at 2.41 and 4 at 2.46 Å) [HfCl₆ octahedron, angles 87 to 93°]", "Cl1": "1 Hf at 2.41 Å and 1 Sr at 2.95 Å", "Cl2": "3 Sr (1 at 2.88, 1 at 2.92 and 1 at 3.05 Å)", "Cl3": "1 Hf at 2.46 Å and 2 Sr at 2.97 and 3.39 Å"}, "lowest_mixture_of_other_formulas": [{"formula": "SrHfCl6", "space_group": "C2/c", "share_of_atoms": 0.727, "formation_energy_eV_per_atom": -2.455, "structure_is_by_analogy": true}, {"formula": "SrCl2", "space_group": "Pnma", "share_of_atoms": 0.273, "formation_energy_eV_per_atom": -2.932, "structure_is_by_analogy": true}], "energy_above_that_mixture_meV_per_atom": 41}, "notes_on_the_results": {"notes": ["Through its 8 Cl, Sr shares a face with 1 Hf, edges with 4 Sr, and corners with 2 Sr and 2 Hf. Through its 6 Cl, Hf shares faces with 2 Sr, and corners with 4 Sr.", "The SrCl₂ in the mixture lies 9 meV per atom below a measured form, which is in space group Fm-3m (COD 1541509).", "No moments survive from a start with parallel spins.", "The band gap is indirect, from the zone-boundary point k = (1, 0, −0.5) to the zone-boundary point k = (1, 0, 0). The least direct gap lies at the zone-boundary point k = (1, 0, −0.5). Here k is in the reciprocal axes of the conventional cell."], "on_the_method": {"known_error": "On compounds with a large volume per atom in our tests, it missed measured formation enthalpies by 0.06 eV per atom and volumes by 1.7% on average. Its competing phases and elements may have used any of our builds. Put on one zero, their energies agreed within 0.13 meV per atom in nine of ten, but about one magnetic run in fifty ended in another state."}}, "run_times": {"relaxation_and_ground_state": ["The learned potential PET-MAD, first guess at the structure, which DFT may not use (11 atoms): 16 s on 4 vCPUs (AMD EPYC).", "r²SCAN+rVV10 single point, 2 runs (11 atoms): 13 s (24 k-points) and 15 s (30 k-points, spin-polarised) on 4 vCPUs (Intel Xeon).", "r²SCAN+rVV10 single point (11 atoms, 147 k-points): 8 s on 16 vCPUs (Intel Xeon).", "r²SCAN+rVV10 relaxation (11 atoms, 30 k-points, 5 steps): 12 s on 16 vCPUs (Intel Xeon).", "r²SCAN+rVV10 single point with band energies, 2 runs (11 atoms, 30 k-points): 8 s (bands at 35 k-points) and 12 s (bands at 77 k-points) on 16 vCPUs (Intel Xeon).", "r²SCAN+rVV10+SOC single point with band energies (11 atoms, 24 k-points, bands at 12 k-points): 13 s on 16 vCPUs (Intel Xeon).", "Together these used 17 vCPU-minutes."]}}